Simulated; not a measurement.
{"formula": "Cd2Sb2O7", "space_group": "Fd-3m", "property": "refractive index and optical absorption", "method": {"name": "r²SCAN by independent particles, moved to HSE06's gap, without excitons, local fields, phonons or spin–orbit coupling", "program": "dft", "known_error": "In our tests on 54 crystals with direct gaps over 1.2 eV, it missed the refractive index measured below the gap by 3% on average, while Abbe numbers were about a quarter too high, and absorption near the edge was often only half the measured."}, "notes": ["If p, d or f levels of Sb form a band edge, spin–orbit coupling mixes them, which can brighten a weak or forbidden transition, though not one that parity forbids.", "The onsets share the error of HSE06's gap. In our tests on 31 oxides and halides of Zn, Cd, Ga, In, Ge, Sn or Sb, HSE06's gap was nearly always narrower than the measured one, by 0.55 eV on average.", "The remaining notes are on the crystal's structure and ground state.", "The gap of an oxide of Zn, Cd, In or tetravalent Sn in r²SCAN is often half the real one."], "caution": "Some of these results are doubtful; see the notes after them.", "values": {"refractive_index_at_long_wavelengths": 1.98, "electronic_permittivity": 3.91, "refractive_index_at_589_nm": 2.03, "abbe_number": null, "onset_of_direct_absorption_at_1_per_μm_eV": 3.22, "onset_above_band_gap_eV": 0.96, "onset_of_direct_absorption_at_10_per_μm_eV": 4.72, "direct_absorption_at_589_nm_per_μm": 0, "efficiency_of_an_ideal_solar_cell_0.5_μm_thick_by_direct_absorption_percent": 3.0}, "structure": {"origin_choice": 2, "cell": {"a": 10.299}, "sites": [["Cd", "16c", 0, 0, 0], ["Sb", "16d", 0.5, 0.5, 0.5], ["O", "8a", 0.125, 0.125, 0.125], ["O", "48f", 0.4271, 0.125, 0.125]], "relaxed_in": "r²SCAN", "starting_structure": "a calculated one from the Materials Project"}, "ground_state": {"method": "r²SCAN", "program": "dft", "energy_above_hull_meV_per_atom": 0, "magnetic_order": "none"}, "notes_on_the_results": {"notes": ["Every transition is moved up by 0.94 eV, which makes the least direct gap 2.38 eV, as in HSE06. The band gap in HSE06 is 2.25 eV, and without phonons nothing is absorbed between the two.", "The transition across r²SCAN's least direct gap, at Γ, is forbidden or nearly so: its Kane energy 2|p|²/m is under 0.01 eV. The first transition at that point whose mean Kane energy is 1 eV or more lies 0.84 eV higher.", "Direct absorption that is under 1 per μm, but can still matter in a thick piece, begins at the least direct gap of 2.38 eV.", "Up to 9 eV, the mean ε₂, smoothed, has peaks of 3.0 at 6.5 eV and 4.7 at 8.8 eV.", "The index rises by 0.0461 from 656 to 486 nm, for an Abbe number of 22.3, which doesn't count, since the crystal absorbs at or near those wavelengths.", "Sunlight (AM1.5G) offers 9.8 mA/cm² above the band gap of 2.25 eV, of which a film 500 nm thick on a mirror, with no reflection at its front, absorbs 1.7 by direct transitions. With only the radiative loss of a perfect absorber with that gap, a film's efficiency would be 3.0%."]}, "run_times": {"this_property": ["HSE06 single point with band energies (22 atoms, 4×4×4 k-mesh, bands at 1 k-point): 64 s on 16 vCPUs (AMD EPYC).", "r²SCAN single point with independent-particle optics, 2 runs (22 atoms, 4×4×4 k-mesh): 13 s (1 k-point for the optics, 28 empty bands) and 2.8 min (62 empty bands) on 4 vCPUs (AMD EPYC).", "Together these used 29 vCPU-minutes."]}}